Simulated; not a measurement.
{"formula": "Mn2FeGa", "space_group": "P4/mmm", "property": "relaxed structure and formation energy", "method": {"name": "r²SCAN", "program": "dft", "known_error": "On magnetic metals in our tests, it missed measured formation enthalpies by 0.08 eV per atom and volumes by 2% on average. Its competing phases and elements may have used any of our builds. Put on one zero, their energies agreed within 0.13 meV per atom in nine of ten, but about one magnetic run in fifty ended in another state."}, "notes": ["A learned potential took the relaxation's first steps, and DFT finished it. No distortion of lower symmetry was looked for, except any that an order of spins or orbitals brings, so the crystal may be unstable against one.", "The hull is built from a list of measured and predicted phases of these elements, in the same method. Most of those were relaxed by a learned potential and then loosely by DFT, which in a few left the potential's cell as it was.", "In our tests the cohesive energies of 22 transition metals missed by 0.4 eV per atom on average, and a compound carries its elements' errors in proportion.", "The states at the Fermi level are averaged over about 0.1 eV.", "The formation energy is relative to antiferromagnetic δ-Mn (lower in r²SCAN than its usual form), ferromagnetic bcc Fe and α-Ga.", "r²SCAN puts the magnetic metals Cr, Fe and Co too low in energy beside many of their compounds, so one that has been made can seem unstable, most of all where that element is among its competing phases. In our tests, the formation energies of CoSb, Co₂P, Zr₂Co, HfCo₂, FeGe, FeSi and Cr₃Si lay about 0.1 to 0.2 eV per atom above measured ones, but those of Pt's alloys with Cr or Fe (CrPt₃, FePt, FePt₃ and Fe₃Pt) lay about as far below.", "r²SCAN can give a metal moments that are too large, or that the real one lacks, and can choose the wrong order.", "r²SCAN's large moments on Mn made several metals' volumes over 5% too large in our tests."], "caution": "Some of these results are doubtful; see the notes after them.", "values": {"formation_energy_eV_per_atom": -0.122, "energy_above_hull_meV_per_atom": 35, "cohesive_energy_eV_per_atom": 3.61, "band_gap_eV": 0.0, "states_at_fermi_level_per_eV_per_atom": 0.58, "unenhanced_sommerfeld_coefficient_mJ_per_K2_per_mol_of_atoms": 1.37, "density_g_per_cm3": 7.35, "volume_Å3_per_atom": 13.29, "magnetic_order": "antiferromagnetic", "kind_of_order_is_decided_in_this_method": true, "net_moment_μB_per_formula_unit": 0.0, "dimensions_of_bonding": 3, "is_polar": false, "nearest_neighbours_Å": {"Mn–Fe": 2.63, "Mn–Ga": 2.63}, "neighbours": {"Mn": "4 Fe at 2.63 Å, 4 Ga at 2.63 Å and 4 Mn at 2.73 Å [cuboctahedron]", "Fe": "8 Mn at 2.63 Å and 4 Ga at 2.73 Å [cuboctahedron]", "Ga": "8 Mn at 2.63 Å and 4 Fe at 2.73 Å [cuboctahedron]"}, "shortest_distances_of_other_pairs_Å": {"Fe–Fe": 3.55, "Ga–Ga": 3.55}, "lowest_mixture_of_other_formulas": [{"formula": "Mn3Ga", "space_group": "I4/mmm", "share_of_atoms": 0.667, "formation_energy_eV_per_atom": -0.172, "structure_is_from": "the Materials Project"}, {"formula": "Fe3Ga", "space_group": "Pm-3m", "share_of_atoms": 0.333, "formation_energy_eV_per_atom": -0.126, "structure_is_from": "the Materials Project"}], "energy_above_that_mixture_meV_per_atom": 35}, "measured": ["Measured on Mn2FeGa (tetragonal Heusler (D0_22-type), I4/mmm): saturation moment per atom 0.1775 μB (5 K, magnetometry)."], "structure": {"cell": {"a": 3.868, "c": 3.554}, "sites": [["Mn", "2e", 0, 0.5, 0.5], ["Fe", "1a", 0, 0, 0], ["Ga", "1c", 0.5, 0.5, 0]], "relaxed_in": "r²SCAN", "before_relaxation": {"source": "a calculated one from the Alexandria database", "space_group": "P4/mmm", "cell": {"a": 3.966, "c": 3.163}, "sites": [["Mn", "2e", 0, 0.5, 0.5], ["Fe", "1a", 0, 0, 0], ["Ga", "1c", 0.5, 0.5, 0]]}}, "notes_on_the_results": {"notes": ["Another structure of this formula, one built by analogy with a form of Co₂FeGa, in space group Fm-3m, lies 29 meV per atom above the crystal.", "In its magnetic order, a distortion strains the crystal by up to 0.3% and shifts atoms by up to 0.07 Å, which is averaged out in the structure that is given."]}, "run_times": {"relaxation_and_ground_state": ["The learned potential PET-OMat, first guess at the structure, which DFT may not use (4 atoms): 8 s on 4 vCPUs (Intel Xeon).", "r²SCAN single point, 20 runs (spin-polarised): from 8 s (4 atoms, 588 k-points, light settings) to 22 s (4 atoms, 1,024 k-points, light settings) on 4 vCPUs, summing to 4.2 min.", "r²SCAN single point, 2 runs (spin-polarised): 8 s (16 atoms, 256 k-points, light settings) and 22 s (8 atoms, 1,872 k-points) on 16 vCPUs (AMD EPYC).", "r²SCAN relaxation, 2 runs (4 atoms, spin-polarised): 21 s (686 k-points, 4 steps) and 29 s (768 k-points, 9 steps) on 4 vCPUs (Intel Xeon).", "r²SCAN relaxation, 4 runs (spin-polarised): from 11 s (8 atoms, 7×7×7 k-mesh, 2 steps) to 26 s (8 atoms, 7×7×7 k-mesh, 11 steps) on 16 vCPUs (AMD EPYC), summing to 73 s.", "r²SCAN single point with band energies (8 atoms, 1,872 k-points, bands at 342 k-points, spin-polarised): 37 s on 16 vCPUs (AMD EPYC).", "Together these used 58 vCPU-minutes."]}}